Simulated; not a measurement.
{"formula": "MgHgSe2", "space_group": "Cm", "property": "point defect", "of": {"defect": "Hg vacancy", "site": ["Hg", "2a", 0.75, 0, 0.2372]}, "method": {"name": "r²SCAN+rVV10 supercell at one k-point, searched from several starting structures in PBEsol, corrected for its size, and set against HSE06's band edges", "program": "VASP 6.6.1, with our DFT code for the band edges and the permittivity, and pydefect 0.10.1 for the correction", "known_error": "This sort of defect wasn't checked systematically, but donors' levels deeper than 0.1 eV were 0.4 eV from measured ones on average, and anion vacancies' 0.6 eV, and localised holes were up to 0.8 eV too deep; formation energies were 0.5 eV off for Schottky and Frenkel pairs, nearly all in halides, and a like calculation of neutral oxygen vacancies was 0.8 eV off."}, "notes": ["At a charge of 0 or above, the vacancy's holes can bond the anions around it in many ways. So further starting structures brought those anions together, or moved one towards the empty site. The most promising new structures, if any, were also relaxed in r²SCAN+rVV10, and count where it finds them clearly lower. A still lower one isn't ruled out.", "The remaining notes are on the crystal's structure and ground state.", "Without spin–orbit coupling, a narrow gap in r²SCAN+rVV10 of a compound of Sb, Te, Hg or Tl can be too wide as well as too narrow."], "caution": "Some of these results are doubtful; see the notes after them.", "values": {"host_band_gap_eV": 1.5, "stable_charges": [2, -1, -2], "transition_levels": [{"charges": "+2/-1", "above_valence_band_eV": null, "below_conduction_band_eV": null}, {"charges": "-1/-2", "above_valence_band_eV": 0.94, "below_conduction_band_eV": 0.56, "kind": "hole localised at the defect"}], "formation_energy_with_fermi_level_at_valence_band_top_eV": {"+4": 1.6, "+3": 1.18, "+2": 1.06, "+1": 2.14, "0": 2.03, "-1": 2.33, "-2": 3.28}, "formation_energy_with_fermi_level_in_mid_gap_eV": 1.58, "growth_for_these_energies": {"favours_the_defect": "most", "chemical_potentials_from_elements_at_0_K_eV": {"Hg": -0.44}, "in_equilibrium_with": ["the phases into which the crystal would decompose, in its place", "solid HgSe from the Materials Project", "solid MgSe from the Materials Project", "solid MgSe₂ from the Materials Project"]}, "opposite_growth": {"chemical_potentials_from_elements_at_0_K_eV": {"Hg": 0.0}, "in_equilibrium_with": ["the phases into which the crystal would decompose, in its place", "elemental Hg"], "adds_to_formation_energy_eV": 0.44}, "unpaired_electrons": {"+2": 0, "-1": 1, "-2": 0}, "capture_of_a_carrier": {"charge_before": -1, "captures": "electron", "zero_phonon_line_eV": 0.56, "relaxation_energy_eV": 0.47, "mean_phonon_energy_meV": 27, "huang_rhys_factor": 17.5, "classical_barrier_to_nonradiative_capture_eV": 0.0, "emission_peak_if_radiative_eV": null, "emission_width_at_300_K_eV": null}}, "structure": {"cell": {"a": 14.17, "b": 4.289, "c": 7.339, "beta": 100.29}, "sites": [["Mg", "2a", 0, 0, 0], ["Mg", "2a", 0.2525, 0, 0.7483], ["Hg", "2a", 0.5027, 0, 0.5032], ["Hg", "2a", 0.75, 0, 0.2372], ["Se", "2a", 0.0693, 0, 0.7], ["Se", "2a", 0.3118, 0, 0.4379], ["Se", "2a", 0.5585, 0, 0.1754], ["Se", "2a", 0.8164, 0, 0.9197]], "relaxed_in": "r²SCAN+rVV10", "starting_structure": "a calculated one from the Alexandria database"}, "ground_state": {"method": "r²SCAN+rVV10", "program": "our DFT code", "energy_above_hull_meV_per_atom": 35, "magnetic_order": "none"}, "notes_on_the_results": {"notes": ["Charges from +4 to −2 were calculated, in a supercell of 48 atoms whose images lie 11.3 Å apart. There, at one mean-value k-point, away from Γ, VASP relaxed 36 defect structures with PBEsol, and then, with r²SCAN+rVV10, the best at each charge that the defect held. A relaxation stops, often at its first step in the second functional, once it is predicted to gain under 4 meV more in the first or 8 meV in the second, and that gain is counted. One that runs out of steps may have up to 50 meV left. The size correction (after Kumagai and Oba) uses a static permittivity taken as 10.9 to 14.0 by axis. In our DFT code's perturbation theory with r²SCAN a polar vibration is too near zero in frequency to fix the permittivity, and that vibration is taken as real and very soft. Of two sites it is on the one that is lowest at a charge of −2, by 0.01 eV in PBEsol. Its other charges were started only there, and on another site its levels may differ.", "Aligned by the mean electrostatic potential, HSE06's valence-band top lies 0.28 eV below r²SCAN+rVV10's, and its conduction-band bottom 0.20 eV above r²SCAN+rVV10's, whose gap is 1.02 eV with the supercell's settings. These values leave out spin–orbit coupling, which narrows the ground state's gap by 0.07 eV. Unless it is said below, a deep level stays put while those edges move, so its depth changes by that edge's shift.", "The level (+2/−1) isn't settled, since if the localised hole comes out too deep, it comes out too near the valence band. The crossing (+2/−2) doesn't depend on that, and lies 0.55 eV above the valence-band top. At the level (−1/−2) the hole is localised on a single Se (one with 3 Mg neighbours). Its energy is taken from the orbital that it empties, in the distorted cell with that orbital filled, since r²SCAN would spread it out, and moves with the valence-band top from r²SCAN to HSE06.", "At a charge of −2, its 4 nearest Se (at first 2.66 Å away) move by 0.2 to 0.4 Å inwards. At a charge of +2, one Se atom nearby moves 3.3 Å, into the empty site, and then has 3 Se at 2.52 to 2.66 Å. At a charge of −1 the defect has the localised hole. 73% of its orbital is on one Se. The Se's 3 bonds to Mg, of 2.51 Å, lengthen by 0.11 Å. The Se moves 0.37 Å relative to those neighbours.", "At a charge of 0 it or the atoms near it can rearrange, but the best such structure that was found misses being stable by 0.12 eV where it comes nearest: its 4 nearest Se (at first 2.66 Å away) move by 0.1 to 0.7 Å inwards, and two Se have formed a bond of 2.40 Å.", "These energies put the crystal 35 meV per atom above its competing phases of other formulas, so it is taken as level with them, which narrows the chemical potentials' range or fixes them.", "At a charge of −1 the defect can capture an electron from the conduction-band bottom, which frees 0.56 eV. The atoms then move, by 5.0 amu^½ Å in mass-weighted distance, and give 0.47 eV to phonons, so the emission peaks at 0.09 eV. Of that relaxation, 0.12 eV is the correction for the cell's size, mostly for the ions' polarisation beyond it. The motion and its forces are only those within the cell. By the forces that set off that motion, the phonons' mean energy is 27 meV, and so the Huang–Rhys factor is 17. That makes the band 0.26 eV wide at half its height in the cold, and 0.38 eV at 300 K. The two states' parabolas cross 0.00 eV up, which is the classical barrier to capture without light. Any error in HSE06's gap passes into these energies. Stiff modes rule the phonons' mean energy, so the Huang–Rhys factor is a lower bound. By these energies so much of what the capture frees goes to phonons that it would hardly give light, so its peak and width are only for information. In our tests in GaN, this method's emission peaks were 0.15 to 0.9 eV too low.", "Whether the perfect crystal traps a hole as deeply isn't known.", "These numbers aren't settled, and are only for information. Counted from the valence-band top, the runs put the level (+2/−1) at 0.42 eV.", "The size correction reaches 1.6 eV, so the energy at a charge of +4 is less sure. At a charge of +2 it has in effect become Se on Hg's site beside a vacancy of Se. No barrier to that change was calculated, so a plain vacancy may persist, with other levels. Only the nearest neighbours are listed, so longer bonds may be left out.", "Another form of this crystal is 1 meV per atom lower, so this one may be unstable to a distortion that this supercell can't hold."]}, "run_times": {"this_property": ["Our DFT code, r²SCAN single point, 2 runs (8 atoms): 17 s (48 k-points) and 36 s (200 k-points) on 4 vCPUs (AMD EPYC).", "Our DFT code, r²SCAN single point with band energies, 2 runs (8 atoms, 48 k-points): 14 s (bands at 5 k-points) and 41 s (bands at 97 k-points) on 4 vCPUs (AMD EPYC).", "Our DFT code, HSE06 single point (8 atoms, 80 k-points): 3.4 min on 16 vCPUs (Intel Xeon).", "Our DFT code, r²SCAN single point with band energies (8 atoms, 80 k-points, bands at 4 k-points): 23 s on 4 vCPUs (Intel Xeon).", "Our DFT code, r²SCAN DFPT Γ-point phonons, permittivity and Born charges with their ground state (8 atoms, 120 k-points, 945-point k-mesh for the density and further k-points of its own for the field's response): 7.0 min on 16 vCPUs (Intel Xeon).", "pydefect, finite-size charge corrections, 40 runs: 2 to 4 s each on 4 vCPUs (Intel Xeon), summing to 96 s.", "Its runs, timed or not, include those on the perfect crystal, and any on an element, but not those behind its hull of competing phases."]}}